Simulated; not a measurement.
{"formula": "Na2AgYI6", "space_group": "R3", "property": "relaxed structure and formation energy", "method": {"name": "r²SCAN+rVV10", "program": "our DFT code"}, "notes": ["A learned potential took the relaxation's first steps, and DFT finished it. No distortion of lower symmetry was looked for, except any that an order of spins or orbitals brings, so the crystal may be unstable against one.", "The values with spin–orbit coupling rest on a further run, with no atom moved. All the others leave it out. In our tests on six compounds, our DFT code and VASP differed by 0.01 eV per atom on average in the coupling's effect on the formation energy.", "The hull is built from a list of measured and predicted phases of these elements, in the same method. Most of those were relaxed by a learned potential and then loosely by DFT, which in a few left the potential's cell as it was.", "In our tests the cohesive energies of 22 transition metals missed by 0.4 eV per atom on average, and a compound carries its elements' errors in proportion.", "A label such as Na1 counts that element's sites, in the structure's order.", "The formation energy is relative to bcc Na, fcc Ag, hcp Y (ferromagnetic in r²SCAN+rVV10, unlike the real metal; the moments lower that metal by about 40 meV per Y atom) and solid I₂.", "Our list of phases has no other structure of this formula, so none was compared.", "r²SCAN+rVV10 puts Cu's and Ag's filled d levels too high, so such a compound's gap is typically 1 to 2 eV too narrow, and can close.", "With spin–orbit coupling a gap in r²SCAN+rVV10 is usually too narrow, so it needn't be nearer the real one than the gap without."], "values": {"formation_energy_eV_per_atom": -1.261, "energy_above_hull_meV_per_atom": 31, "cohesive_energy_eV_per_atom": 3.11, "band_gap_eV": 3.39, "gap_is_direct": false, "least_direct_gap_eV": 3.5, "density_g_per_cm3": 4.45, "volume_Å3_per_atom": 37.43, "magnetic_order": "none", "formation_energy_with_spin_orbit_eV_per_atom": -1.244, "band_gap_with_spin_orbit_eV": 3.13, "least_direct_gap_with_spin_orbit_eV": 3.26, "dimensions_of_bonding": 3, "is_polar": true, "nearest_neighbours_Å": {"Ag–I": 2.77, "Y–I": 2.97, "Na–I": 3.07}, "neighbours": {"Na1": "6 I (3 at 3.07 and 3 at 3.24 Å) [NaI₆ octahedron, angles 80 to 100°]", "Na2": "6 I (3 at 3.12 and 3 at 3.17 Å) [NaI₆ octahedron, angles 85 to 93°]", "Ag": "3 I at 2.77 Å [AgI₃ trigonal plane]", "Y": "6 I (3 at 2.97 and 3 at 3.11 Å) [YI₆ octahedron, angles 84 to 94°]", "I1": "1 Y at 2.97 Å and 2 Na at 3.07 and 3.12 Å", "I2": "1 Ag at 2.77 Å, 1 Y at 3.11 Å and 2 Na at 3.17 and 3.24 Å"}, "lowest_mixture_of_other_formulas": [{"formula": "NaI", "space_group": "Fm-3m", "share_of_atoms": 0.4, "formation_energy_eV_per_atom": -1.472, "structure_is_from": "the Materials Project"}, {"formula": "YI3", "space_group": "R-3", "share_of_atoms": 0.4, "formation_energy_eV_per_atom": -1.624, "structure_is_from": "the Materials Project"}, {"formula": "AgI", "space_group": "P6_3mc", "share_of_atoms": 0.2, "formation_energy_eV_per_atom": -0.269, "structure_is_from": "the Materials Project"}], "energy_above_that_mixture_meV_per_atom": 31}, "structure": {"cell": {"a": 7.783, "c": 21.41}, "sites": [["Na", "3a", 0, 0, 0], ["Na", "3a", 0, 0, 0.4832], ["Ag", "3a", 0, 0, 0.2172], ["Y", "3a", 0, 0, 0.807], ["I", "9b", 0.0188, 0.3364, 0.3995], ["I", "9b", 0.0289, 0.6768, 0.5657]], "relaxed_in": "r²SCAN+rVV10", "before_relaxation": {"source": "a calculated one from the Alexandria database", "space_group": "R3", "cell": {"a": 7.918, "c": 22.574}, "sites": [["Na", "3a", 0, 0, 0], ["Na", "3a", 0, 0, 0.4817], ["Ag", "3a", 0, 0, 0.2192], ["Y", "3a", 0, 0, 0.8042], ["I", "9b", 0.0202, 0.3401, 0.4019], ["I", "9b", 0.0317, 0.6695, 0.5617]]}}, "notes_on_the_results": {"notes": ["Through its 6 I, Na1 shares a face with 1 Y, and corners with 6 Na (Na–I–Na 126 to 137°), 3 Ag and 3 Y. Through its 6 I, Na2 shares edges with 3 Y, and corners with 6 Na (Na–I–Na 126 to 137°) and 3 Ag. Through its 3 I, Ag shares corners with 6 Na and 3 Y. Through its 6 I, Y shares a face with 1 Na, edges with 3 Na, and corners with 3 Na and 3 Ag.", "No moments survive from a start with parallel spins.", "The band gap is indirect, from Γ to the zone-boundary point k = (0, 0.5, 1). The least direct gap lies at a point near k = (0, 0, 0.67). Here k is in the reciprocal axes of the conventional cell."], "on_the_method": {"known_error": "On compounds with a large volume per atom in our tests, it missed measured formation enthalpies by 0.06 eV per atom and volumes by 1.7% on average. Its competing phases and elements may have used any of our builds. Put on one zero, their energies agreed within 0.13 meV per atom in nine of ten, but about one magnetic run in fifty ended in another state."}}, "run_times": {"relaxation_and_ground_state": ["The learned potential PET-MAD, first guess at the structure, which DFT may not use (10 atoms): 10 s on 4 vCPUs (Intel Xeon).", "Our DFT code, r²SCAN+rVV10 single point, 2 runs (10 atoms): 6 s (16 k-points) and 11 s (3×3×3 k-mesh, spin-polarised) on 4 vCPUs (AMD EPYC).", "Our DFT code, r²SCAN+rVV10 relaxation (10 atoms, 3×3×3 k-mesh, 7 steps): 16 s on 4 vCPUs (AMD EPYC).", "Our DFT code, r²SCAN+rVV10 relaxation (10 atoms, 100 k-points, 2 steps): 11 s on 16 vCPUs (Intel Xeon).", "Our DFT code, r²SCAN+rVV10 single point with band energies, 2 runs (10 atoms, 3×3×3 k-mesh): 14 s (bands at 44 k-points) and 15 s (bands at 53 k-points) on 16 vCPUs (Intel Xeon).", "Our DFT code, r²SCAN+rVV10+SOC single point with band energies, 2 runs (10 atoms, 16 k-points): 14 s (with a search for the band edges over many further k-points) and 18 s (bands at 11 k-points) on 16 vCPUs (Intel Xeon).", "Together these used 22 vCPU-minutes."]}}